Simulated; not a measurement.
{"formula": "CaHgI4", "space_group": "P2/m", "property": "band gap", "method": {"name": "HSE06, without phonons or spin–orbit coupling, but for the values that name the coupling", "program": "dft", "known_error": "In our tests on 150 semiconductors to which it gave 1 to 4 eV, HSE06 missed the measured gap by 0.3 eV on average, and was up to about 1 eV too narrow in ionic ones."}, "notes": ["The change that spin–orbit coupling makes to the gap is from HSE06 made self-consistent with it.", "In our tests on 16 gaps under 4 eV, HSE06 with the coupling was 0.2 eV narrower than measured on average, and it can be 1 eV narrower in an ionic crystal.", "Coordinates of k are in the reciprocal axes of the conventional cell."], "structure": {"cell": {"a": 6.954, "b": 4.346, "c": 7.579, "beta": 90.94}, "sites": [["Ca", "1a", 0, 0, 0], ["Hg", "1f", 0, 0.5, 0.5], ["I", "2m", 0.2494, 0, 0.6585], ["I", "2n", 0.2618, 0.5, 0.1709]], "relaxed_in": "r²SCAN+rVV10", "starting_structure": "a calculated one from the Alexandria database"}, "values": {"band_gap_eV": 2.1, "gap_type": "indirect", "valence_top_at": "zone-boundary point k = (0, 0, 0.5)", "conduction_bottom_at": "zone-boundary point k = (0.5, 0.5, −0.5)", "least_direct_gap_eV": 2.37, "least_direct_gap_at": "Γ", "band_gap_with_spin_orbit_eV": 1.89, "least_direct_gap_with_spin_orbit_eV": 2.15}, "ground_state": {"method": "r²SCAN+rVV10", "program": "dft", "energy_above_hull_meV_per_atom": 35, "band_gap_eV": 1.54, "band_gap_with_spin_orbit_eV": 1.35, "magnetic_order": "none"}, "run_times": {"this_property": ["HSE06 single point with band energies, 2 runs (6 atoms): 13 s (18 k-points, bands at 2 k-points) and 29 s (48 k-points, bands at 8 k-points) on 16 vCPUs (Intel Xeon).", "HSE06+SOC single point with band energies (6 atoms, 18 k-points, bands at 2 k-points): 80 s on 16 vCPUs (Intel Xeon).", "Together these used 33 vCPU-minutes."]}}